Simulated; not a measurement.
{"property": "adsorption energy", "adsorbate": "BCl2", "adsorbate_name": "boron dichloride", "adsorbate_formula": "BCl2", "surface": "α-cristobalite SiO₂(101) with 4.9 single silanols per nm²", "series": ["Adsorption of BCl2 on the metals, nitrides and oxides that meet in selective deposition, changing the surface"], "definition": "The energy of the slab with one adsorbate, less those of the relaxed clean slab and the free adsorbate, so that a negative one means binding. It has no zero-point, thermal or spin–orbit term.", "method": "Plane-wave PAW DFT, with a dipole correction and Gaussian smearing of 0.01 eV, extrapolated to none. r²SCAN+rVV10 relaxed the slabs at a cutoff of 570 eV with the Γ point. rev-vdW-DF2, RPBE-D3, HSE06-D3 and ωB97M-V are self-consistent single points on those structures, at 510 eV (570 for ωB97M-V). D3 is the dftd3 library's, with zero damping for RPBE and Becke–Johnson damping for HSE06. The free adsorbate is in a box, at Γ. The DFT code's cutoffs are the middle of a smooth edge, and its single points have its search for lower electronic states. Its runs with the adsorbate are spin-polarised, with the total moment held.", "slab": "The slab was cut from the bulk crystal, with two sheets of tetrahedra. Its lowest layers are held at the bulk's places, and their cut bonds are capped with H. Its top was annealed with the learned potential PET-MAD-S 1.6, and r²SCAN+rVV10 then chose among several forms. Its cell has 64 O, 32 Si and 16 H, and one adsorbate on one side, which is 0.61 per nm².", "search": "The learned potential PET-MAD with D3 proposed poses from 80 starts and 24 further moves, and a second search proposed other sites for a product. DFT took a few steps in 10 trials, and went on to relax 3. The search was for the whole molecule, and didn't look for its reactions, whose products may lie much lower. Starts were put in contact, so a barrier may lie between the gas and a structure here.", "known_errors": "Against 14 measured energies of small molecules on hydroxylated silica, r²SCAN+rVV10 failed our check. It missed them by 0.51 eV on average (95% of their mean), mostly binding too strongly, and changes between like cases by 0.30 eV (326%). The other methods' errors in the energies were 83% in rev-vdW-DF2, 78% in RPBE-D3, 101% in HSE06-D3 and 93% in ωB97M-V. All but one of those cases set a powder against the best site of a small patch of glass, which has deep hollows and strained Si. They leave out additions across a Si–O bond, by a rule made after the first results. On quartz, the one crystal, r²SCAN+rVV10's error was 5%. None of those adsorbates had B or Cl. In 76 adsorptions of molecules on silicon and, less often, its oxide and nitride, mostly weak ones, the mean differences from our values corrected to CCSD(T) were 8% (0.05 eV) for r²SCAN+rVV10, 10% for rev-vdW-DF2, 12% for ωB97M-V, 15% for RPBE-D3 and 17% for HSE06-D3. In 70 random cases, two searches that were at least as thorough as this one differed by over 0.05 eV in five (by up to 1.2 eV, or about 50%), and in a sixth only one of them found a minimum with the molecule whole. So a lower structure is missed in a few per cent or more. In 25 cases, 1.3 to 2 times the area moved the energy by 0.02 eV on average (1%), and 0.19 at most. In 27 cases on nine crystalline faces, a slab half as thick again moved it by 0.01 eV on average (1%) and 0.08 at most, but on rutile TiO₂(110) the thickness moved it by up to 0.3 eV (12%).", "adsorption_energy_eV": {"r²SCAN+rVV10": -0.81, "rev-vdW-DF2": -0.72, "RPBE-D3": -0.53, "HSE06-D3": -0.85, "ωB97M-V": -0.77}, "agreement": "The 5 functionals agree on the sign. They span 0.32 eV, or 40% of r²SCAN+rVV10's value.", "lower_product_from_another_start": {"about": "So in r²SCAN+rVV10 the whole adsorbate is at best metastable. The barrier to this wasn't calculated and may be high, and other products may lie lower.", "binding": "It is split into BClHO (with OH from the slab, with no bond to the surface) and Cl (bonded to the surface's Si). Within the adsorbate 1 B–Cl bond opened. Within the slab 1 Si–O bond opened.", "energy_from_the_same_zero_eV": {"r²SCAN+rVV10": -0.87, "rev-vdW-DF2": -0.83, "RPBE-D3": -0.77, "HSE06-D3": -0.97, "ωB97M-V": -0.86}}, "in_r²SCAN+rVV10": {"geometry": {"about": "A bond here is a distance within 0.4 Å of the sum of two covalent radii, or 0.3 Å with H.", "binding": "Its B is bonded to 1 O of the surface. It accepts 2 hydrogen bonds.", "bonds_to_the_surface": {"adsorbate B (which had bonds to 2 Cl) to surface O (which had bonds to 1 H and 1 Si)": {"ang": [1.57], "bond_index_ICOBI": [0.67]}}, "hydrogen_bonds_ang": [{"surface O–H···Cl": 2.21}, {"surface O–H···Cl": 2.56}], "height_of_its_lowest_Cl_over_the_outermost_O_ang": 1.34, "its_most_changed_bonds_free_and_adsorbed_ang": {"B–Cl": [[1.722, 1.822], [1.722, 1.81]]}, "angles_free_and_adsorbed_deg": {"at its bonded B": [[125.4], [117.3]]}, "largest_move_in_the_slab_but_for_H_ang": {"O": 0.32}, "shortest_distance_to_its_periodic_images_ang": 10.17}, "parts_of_the_energy_eV": {"straining_the_slab": 0.38, "straining_the_adsorbate": 0.21, "joining_the_two_in_those_shapes": -1.4}, "rVV10's_term_within_the_whole_eV": -0.2, "bader_charges_e": {"net_on_the_adsorbate's_atoms": 0.03, "at_its_closest_bonds_before_and_after": {"adsorbate B (which had bonds to 2 Cl)": [1.45, 1.52], "surface O (which had bonds to 1 H and 1 Si)": [-1.45, -1.53]}}, "dipole_of_the_free_adsorbate_debye": 0.27, "shift_of_the_vacuum_level_on_adsorption_eV": 0.47, "moments_muB": {"free_adsorbate": 1.0, "clean_slab": 0.0, "slab_with_the_adsorbate": 1.0, "of_which_on_the_adsorbate_by_hirshfeld": 0.88}, "vibrations": {"about": "Harmonic and unscaled. The slab is fixed but for atoms bonded to the adsorbate (unless 6.5 or more times as heavy as their partner), so some modes are partly the slab's. The zero-point change is with all of it fixed. The adsorbed list has only modes with over 12% of their kinetic energy on the adsorbate. Modes against the surface are rough, and those under 100 cm⁻¹ aren't listed.", "free_per_cm": [988, 695, 283], "adsorbed_per_cm": [797, 763, 620, 507, 306, 246, 188, 124], "change_of_zero_point_energy_on_adsorption_eV": 0.05}, "structure": {"about": "In Å, from the slab's nearest atom, with z along the outward normal.", "cell_ang": [[12.857, 0.0, 0.0], [-2.052, 12.692, 0.0], [0.0, 0.0, 29.0]], "adsorbate": ["B -0.42 0.42 1.45", "Cl -1.67 -0.77 2.02", "Cl -0.90 2.17 1.41"], "nearest_atoms_of_the_slab": ["O 0.00 0.00 0.00", "H 0.05 -0.98 -0.09", "H -3.16 -0.35 0.44", "H -3.20 2.89 0.54", "Si 0.20 0.91 -1.43", "O -3.61 0.04 -0.32", "O -1.15 1.71 -1.73", "O -3.86 3.47 0.13", "O 1.46 1.87 -1.29", "O 0.29 -2.98 -0.37"]}}, "orbital_levels_from_the_vacuum_eV": {"about": "A thin slab's edges differ from a thick crystal's, and may be those of either face. An empty level within 1.2 eV of the vacuum is left out.", "r²SCAN+rVV10": {"clean_slab_over_the_whole_zone": {"highest_filled": -8.31, "lowest_empty": -1.59}, "free_adsorbate": {"highest_filled": -5.55, "lowest_empty": -2.78}, "with_the_adsorbate_on_the_mesh": {"highest_filled": -4.51, "lowest_empty": -2.04, "shares_of_those_on_the_adsorbate": [0.86, 0.1]}}, "HSE06": {"clean_slab_over_the_whole_zone": {"highest_filled": -9.17, "lowest_empty": -1.4}, "free_adsorbate": {"highest_filled": -6.07, "lowest_empty": -2.44}, "with_the_adsorbate_on_the_mesh": {"highest_filled": -4.94, "lowest_empty": -1.86, "shares_of_those_on_the_adsorbate": [0.87, 0.19]}}}, "runs_below": "They are those on the slab with its adsorbate, and any that ran out of memory. The references' had like inputs, and are left out with their warnings. The first steps were stopped after six on purpose, which the DFT code can call a failure.", "run_times": ["search for poses with the learned potential PET-MAD-S 1.6.0 and D3 (115 atoms): 1,550 s on 16 vCPUs (AMD EPYC).", "r²SCAN+rVV10 first steps from several poses in the DFT code, 3 runs (115 atoms): 353 to 944 s each on 8 vCPUs (AMD EPYC, Intel Xeon).", "r²SCAN+rVV10 relaxation, 3 runs (115 atoms): 297 to 615 s each on 8 vCPUs (AMD EPYC).", "relaxations with a learned potential, and not DFT (115 atoms): 11 s on one shared H100.", "r²SCAN+rVV10 forces at displaced structures, for vibrations, in the DFT code (115 atoms): 2,102 s on 8 vCPUs (AMD EPYC).", "r²SCAN+rVV10 single point, 2 runs (115 atoms): 205 to 500 s each on 8 vCPUs (AMD EPYC).", "rev-vdW-DF2 and RPBE single points, 2 runs (115 atoms): 219 to 397 s each on 8 vCPUs (Intel Xeon).", "HSE06 single point, 2 runs (115 atoms): 23 to 31 s each on one H200.", "ωB97M-V single point, 2 runs (115 atoms): 43 to 54 s each on one H200."]}